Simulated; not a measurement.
{"formula": "C4H7NO4", "space_group": "C2/c", "property": "orbital make-up of the electronic states", "method": {"name": "r²SCAN+rVV10, with Löwdin's projections of the states", "program": "our DFT code", "known_error": "In our tests on 61 crystals, our DFT code and VASP agreed within 0.05 eV on a centre and 1 point on a share nine times in ten, but another choice of orbitals often changes a share by 10 to 60% of itself, and typically moves a centre by 0.1 eV, or by 0.3 for an early metal's d and 0.7 for a metal's p."}, "notes": ["Our DFT code projects the states on free atoms' orbitals, made orthogonal by Löwdin's method, and our own script averages over energy, so counts and shares are approximate.", "A shell's centre is the mean energy of the middle 80% of its filled states, over all its element's atoms, and its marks are the means around their 10% and 90% points. Its count includes its share of the bonds, so a formally empty shell has one too.", "What a shell has below the lowest energy that is counted, as in the 2s bands of N, O and F, is left out, so its count can be short.", "Energies are from the valence-band top, and states are counted down to −12 eV. A shell may have gaps between its marks, so its centre is a mean and needn't be a level. Weight in a distant band can pull a mark far out, and the centre too.", "The shares of the highest filled and the lowest empty state are means over any states that are degenerate with them. Those within 0.3 eV can differ, since a flatter band nearby can outweigh that state.", "The rest of the states lies in shells that aren't named, such as most elements' outer s, or in no orbital, as between the atoms.", "The remaining notes are on the crystal's structure and ground state.", "In a crystal of molecules, the gap in r²SCAN+rVV10 was typically 35 to 45% narrower than by G₀W₀ in our tests."], "structure": {"cell": {"a": 17.566, "b": 7.167, "c": 9.031, "beta": 116.58}, "sites": [["C", "8f", 0.0061, 0.2518, 0.4922], ["C", "8f", 0.0975, 0.249, 0.5216], ["C", "8f", 0.1537, 0.1327, 0.6718], ["C", "8f", 0.2447, 0.1171, 0.6923], ["H", "8f", 0.0995, 0.1907, 0.4118], ["H", "8f", 0.0932, 0.207, 0.8164], ["H", "8f", 0.1068, 0.3387, 0.154], ["H", "8f", 0.1211, 0.3919, 0.5306], ["H", "8f", 0.1283, -0.0089, 0.654], ["H", "8f", 0.1804, 0.3372, 0.8567], ["H", "8f", 0.1894, 0.1165, 0.9249], ["O", "8f", 0.0178, 0.1692, 0.9172], ["O", "8f", 0.0448, 0.3475, 0.1386], ["O", "8f", 0.1965, 0.3233, 0.1742], ["O", "8f", 0.2454, 0.4577, 0.4234], ["N", "8f", 0.1538, 0.2048, 0.8262]], "relaxed_in": "r²SCAN+rVV10", "starting_structure": "a measured one from the Crystallography Open Database"}, "values": {"filled_shells": {"C 2p": {"electrons_per_atom": 2.4, "centre_eV": -5.17, "lower_mark_eV": -9.3, "upper_mark_eV": -2.1}, "H 1s": {"electrons_per_atom": 0.6, "centre_eV": -5.97, "lower_mark_eV": -9.7, "upper_mark_eV": -2.7}, "O 2p": {"electrons_per_atom": 4.7, "centre_eV": -2.92, "lower_mark_eV": -7.3, "upper_mark_eV": -0.3}, "N 2p": {"electrons_per_atom": 4.0, "centre_eV": -6.8, "lower_mark_eV": -8.9, "upper_mark_eV": -3.5}}, "shares_within_0.3_eV_of_the_valence_band_top_percent": {"O 2p": 83, "C 2p": 10, "N 2p": 3, "H 1s": 1, "the rest": 3}, "shares_within_0.3_eV_of_the_conduction_band_bottom_percent": {"C 2p": 52, "O 2p": 30, "H 1s": 11, "the rest": 6}, "shares_of_the_highest_filled_state_percent": {"O 2p": 74, "C 2p": 18, "N 2p": 3, "H 1s": 1, "the rest": 4}, "shares_of_the_lowest_empty_state_percent": {"C 2p": 53, "O 2p": 30, "H 1s": 11, "the rest": 5}}, "ground_state": {"method": "r²SCAN+rVV10", "program": "our DFT code", "energy_above_hull_meV_per_atom": 108, "magnetic_order": "none"}, "run_times": {"this_property": ["Our DFT code, r²SCAN+rVV10 single point with density of states (64 atoms, 48 k-points, 567-point k-mesh for the density of states): 2.2 min on 16 vCPUs (Intel Xeon)."]}}